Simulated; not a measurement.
{"material": "amorphous Si₆₈La₂₆B₆ oxynitride with 45% N", "nominal_atomic_percent": {"B": 2.4, "La": 10.39, "N": 27.01, "O": 33.02, "Si": 27.18}, "how_its_cells_were_made": "The learned potential PET-MAD-S 1.6 cooled 6 melts of about 100 atoms (starting temperature 4000 to 4400 K) at 110 to 120 K/ps, with its pressure corrected to DFT's, to 45% of their starting temperature, and then to 300 K in a few ps. VASP, in r²SCAN+rVV10 without spin, then relaxed each glass's atoms and volume at 0 K. Springs kept the hot anions from pairing. So fast a quench leaves more disorder than a real glass has, and the composition may really crystallise or unmix.", "cell": "Number 2 of 6. One cell's values scatter about the glass's.", "atoms_in_the_cell": {"B": 2, "La": 11, "N": 27, "O": 33, "Si": 27}, "structure": {"method": "A learned potential's quench, last relaxed in r²SCAN+rVV10 by our DFT code.", "cubic_cell_side_angstrom": 11.065, "positions_angstrom": {"B": [[1.02, 7.0, 5.0], [5.68, 4.29, 4.01]], "La": [[9.02, 2.09, 3.28], [4.38, 8.54, 6.94], [5.9, 1.33, 6.75], [1.57, 5.26, 8.14], [7.09, 9.63, 4.5], [0.88, 1.66, 11.04], [0.62, 9.98, 4.74], [8.55, 5.41, 8.37], [2.81, 3.36, 4.68], [3.79, 7.16, 3.29], [6.19, 0.33, 0.58]], "N": [[1.31, 0.89, 7.25], [0.14, 3.85, 0.64], [6.63, 3.15, 8.38], [6.96, 1.7, 2.42], [6.42, 5.67, 9.65], [3.01, 10.3, 5.79], [7.75, 0.9, 9.96], [1.92, 10.26, 9.42], [10.5, 0.5, 9.42], [0.2, 8.19, 10.46], [4.01, 4.67, 8.6], [10.64, 7.28, 4.47], [9.54, 5.19, 6.06], [0.75, 3.42, 6.18], [5.08, 0.4, 4.11], [4.65, 4.83, 3.2], [7.68, 7.3, 5.31], [0.77, 6.46, 1.78], [0.24, 9.39, 7.78], [9.18, 9.97, 0.43], [8.88, 9.27, 9.13], [9.31, 3.26, 9.38], [0.45, 9.41, 1.94], [10.24, 1.13, 5.38], [1.34, 5.8, 5.64], [2.62, 8.59, 0.95], [4.68, 4.29, 0.34]], "O": [[1.58, 1.42, 4.64], [8.38, 1.45, 7.5], [5.2, 9.28, 1.29], [2.7, 10.06, 3.27], [2.44, 4.22, 2.0], [9.26, 10.14, 3.29], [4.27, 0.62, 10.52], [6.05, 9.94, 6.59], [9.05, 10.07, 6.46], [6.35, 5.45, 7.08], [5.54, 2.96, 4.5], [8.71, 7.28, 11.06], [4.75, 8.92, 4.33], [8.78, 4.75, 0.38], [4.31, 9.14, 9.81], [3.95, 0.06, 8.02], [3.64, 1.97, 6.37], [7.69, 0.83, 5.15], [6.73, 6.04, 1.31], [2.18, 7.56, 8.47], [4.93, 6.68, 5.39], [1.95, 7.94, 4.65], [2.28, 5.36, 10.72], [9.11, 6.38, 2.44], [4.57, 6.92, 0.32], [6.75, 4.94, 4.5], [2.51, 2.92, 10.01], [10.38, 0.89, 1.82], [4.26, 2.35, 2.35], [10.67, 5.42, 9.52], [2.26, 0.42, 1.19], [10.83, 4.68, 3.71], [9.59, 7.55, 7.1]], "Si": [[8.91, 0.66, 6.22], [3.91, 10.34, 4.35], [9.28, 6.81, 5.61], [3.47, 4.19, 10.14], [10.61, 6.21, 3.06], [11.04, 4.72, 5.45], [1.34, 4.95, 0.95], [0.96, 8.01, 0.95], [5.68, 5.72, 0.05], [2.09, 10.05, 1.76], [5.54, 1.76, 3.3], [10.02, 10.36, 1.87], [1.21, 8.68, 9.08], [4.09, 3.92, 1.88], [8.32, 6.11, 1.05], [0.59, 1.79, 5.93], [8.01, 2.29, 8.97], [5.72, 4.64, 8.47], [6.46, 6.15, 5.58], [9.63, 9.07, 7.64], [9.05, 10.9, 9.95], [3.59, 10.64, 9.56], [0.63, 10.96, 8.45], [9.54, 8.56, 10.55], [2.92, 0.58, 6.8], [10.06, 4.23, 10.52], [4.24, 8.5, 0.28]]}}, "density": {"method": "The volume that VASP's r²SCAN+rVV10 gave after the learned potential's quench.", "known_error": "It was 4% from the measured density (root mean square) in 45 oxide glasses and dense films.", "g_per_cm3": 3.94}, "thermal_conductivity": {"method": "Calculated by the harmonic theory of Allen and Feldman, in r²SCAN+rVV10 without spin, by our plane-wave PAW DFT code. That relaxed the cell's atoms again at its volume, to 0.003 eV/Å, and found its force constants by perturbation theory, at 500 eV and Γ. They were interpolated to 4×4×4 wavevectors, with the long-ranged forces of the Born charges. A mode's diffusivity sums its couplings to the others by the heat flux, and we gave that sum's delta function a Gaussian's standard deviation of 1.5 meV, which is four spacings of the lower half of the modes. The modes have Bose–Einstein statistics, and the structure is frozen at every temperature. Anharmonicity, the long free paths of sound waves, any electrons' heat and a film's interfaces are left out.", "known_error": "It usually reads low, and it failed its check on films. For about 55 bulk oxide glasses at room temperature, it gave a median 0.8 of the measured value, and 0.65 to 1.1 for eight in ten. About a quarter of those were measured as diffusivities, which we multiplied by our own heat capacities. For 19 oxide and nitride films the median was 0.8 too, but that range was 0.5 to 1.6, and it predicted the changes between one laboratory's films no better than assuming none. In–Zn and In–Ga–Zn oxides read 0.45 to 0.75, and no oxide of Hf or Zr could be checked. Other temperatures are nearly unchecked, and the cold values can be much lower still, as Si₃N₄'s was at 100 K.", "at_300_k_w_per_m_k": 0.738, "along_x_y_and_z_at_300_k_w_per_m_k": [0.762, 0.747, 0.706], "by_temperature_w_per_m_k": {"100 K": 0.35, "150 K": 0.495, "200 K": 0.601, "250 K": 0.68, "300 K": 0.738, "400 K": 0.817, "500 K": 0.864, "600 K": 0.894}}, "dielectric_response": {"method": "Perturbation theory in r²SCAN+rVV10 by our DFT code, on a shifted 2×2×2 mesh, with the ions' part from the harmonic modes at Γ. One soft mode can dominate that part in a cell.", "known_error": "These weren't themselves checked against measurements. In 356 oxide cells both constants were a median 2% above those of a method in VASP, whose static constant erred by about 25% against measured oxides. That one was 1.6 to 1.8 times too high for five of nine films with much La or Zr, and only 0.4 to 0.6 of the four highest measured constants, those of Nb₂O₅, SrTa₂O₆, LaLuO₃ and a bismuth borate.", "electronic_dielectric_constant": 3.61, "static_dielectric_constant": 11.9, "mean_born_charges_e": {"B": 2.02, "La": 4.01, "N": -2.41, "O": -2.07, "Si": 3.16}}, "run_times": ["r²SCAN+rVV10 relaxation, perturbation theory with a field and Allen–Feldman sums in our DFT code (100 atoms): 494 s on 16 vCPUs (AMD EPYC)."]}